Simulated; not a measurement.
{"formula": "Pb4Zr3TiO12", "space_group": "P1", "property": "point defect", "of": {"defect": "O vacancy", "site": ["O", "1a", 0.5038, 0.9061, 0.0148]}, "method": {"name": "HSE06 supercell at one k-point, with the atoms held where r²SCAN left them after a search in PBEsol, and corrected for its size", "program": "VASP 6.6.1, with our DFT code for the band gap and the permittivities, and pydefect 0.10.1 for the correction", "known_error": "Seven anion vacancies' levels were 0.5 eV from measured ones on average."}, "notes": ["In such a compound of Pb and Ti, HSE06's gap may be too wide as well as too narrow, and the levels' depths err with it.", "The remaining notes are on the crystal's structure and ground state.", "In a wide-gap oxide of Ti, V, Nb, Ta, Mo or W, the gap in r²SCAN is typically 0 to 15% below the measured edge of absorption, by our tests.", "With spin–orbit coupling a gap in r²SCAN is usually too narrow, so it needn't be nearer the real one than the gap without."], "caution": "Some of these results are doubtful; see the notes after them.", "values": {"host_band_gap_eV": 3.97, "stable_charges": [2, 0], "further_charges_may_be_stable": true, "transition_levels": [{"charges": "+2/0", "above_valence_band_eV": 2.9, "below_conduction_band_eV": 1.07}]}, "structure": {"cell": {"a": 5.81, "b": 5.876, "c": 10.075, "alpha": 73.4, "beta": 90.15, "gamma": 60.12}, "sites": [["Pb", "1a", 0, 0, 0], ["Pb", "1a", 0.2376, 0.5019, 0.7444], ["Pb", "1a", 0.4798, 0.0087, 0.476], ["Pb", "1a", 0.7277, 0.5178, 0.2364], ["Zr", "1a", 0.1369, 0.6946, 0.3721], ["Zr", "1a", 0.6442, 0.6903, 0.8777], ["Zr", "1a", 0.892, 0.1885, 0.6255], ["Ti", "1a", 0.3901, 0.1994, 0.1219], ["O", "1a", 0.0122, 0.8871, 0.5159], ["O", "1a", 0.0321, 0.3847, 0.0228], ["O", "1a", 0.0361, 0.3901, 0.4848], ["O", "1a", 0.2971, 0.8864, 0.7402], ["O", "1a", 0.3059, 0.9024, 0.2602], ["O", "1a", 0.3111, 0.3876, 0.2541], ["O", "1a", 0.5038, 0.9061, 0.0148], ["O", "1a", 0.5144, 0.39, 0.5116], ["O", "1a", 0.5263, 0.3901, -0.0004], ["O", "1a", 0.7748, 0.9036, 0.2382], ["O", "1a", 0.8227, 0.8853, 0.7706], ["O", "1a", 0.82, 0.3858, 0.7708]], "relaxed_in": "r²SCAN", "starting_structure": "a calculated one from the Materials Project"}, "ground_state": {"method": "r²SCAN", "program": "our DFT code", "energy_above_hull_meV_per_atom": 35, "magnetic_order": "none"}, "notes_on_the_results": {"notes": ["Charges from +2 to 0 were calculated, in a supercell of 60 atoms whose images lie 10.1 Å apart. There, at one mean-value k-point, away from Γ, VASP relaxed eight defect structures with PBEsol, and then, with r²SCAN, the best at each charge that the defect held. A relaxation stops, often at its first step in the second functional, once it is predicted to gain under 4 meV more in the first or 8 meV in the second, and that gain is counted. One that runs out of steps may have up to 50 meV left. The size correction (after Kumagai and Oba) uses a static permittivity of 36 to 136 by axis. Of three sites it is on the one that is lowest at a charge of +2, by 0.23 and 0.26 eV in PBEsol. Its other charges were started only there, and on another site its levels may differ. Of the twelve sites that O has, only three were calculated.", "VASP then ran HSE06 on three of the defect's structures and on the perfect cell, with the atoms held. Those are the states that were stable in r²SCAN or might become so, and the hybrid hasn't tested any other charge. The valence-band top is the perfect cell's highest level, moved by r²SCAN's step from its k-point to the true top, and the gap of 4.0 eV is HSE06's by our DFT code. These values leave out spin–orbit coupling, which narrows the ground state's gap by 0.10 eV.", "As the Fermi level rises through the gap, the defect's charge goes from +2 to 0. (+2/0) lies 2.90 eV above the valence-band top and 1.07 eV below the conduction-band bottom. It takes more than one electron at once (negative U), and there the charge +1 lies 0.12 eV higher. No negative state was found to be stable in the gap.", "Counting from the valence-band top, the study from r²SCAN's energies, in the same gap, has (+2/0) at 2.86 eV.", "At a charge of +2, its nearest Zr (at first 2.04 Å away) moves about 0.25 Å outwards, its nearest Ti (at first 2.12 Å away) moves about 0.1 Å outwards, and its nearest Pb (at first 2.45 Å away) moves about 0.3 Å outwards. At a charge of 0, its nearest Zr (at first 2.04 Å away) moves about 0.2 Å outwards, its nearest Ti (at first 2.12 Å away) moves about 0.15 Å outwards, and its nearest Pb (at first 2.45 Å away) moves about 0.25 Å inwards.", "No run was made at a negative charge, since the search stops where PBEsol shows no level of the defect's own for more electrons, so such a state isn't ruled out.", "Another form of this crystal is 4 meV per atom lower, so this one may be unstable to a distortion that this supercell can't hold."]}, "run_times": {"this_property": ["Our DFT code, r²SCAN single point (20 atoms, 32 k-points): 38 s on 4 vCPUs (Intel Xeon).", "Our DFT code, HSE06 single point with band energies (20 atoms, 24 k-points, bands at 3 k-points): 2.1 min on 16 vCPUs (AMD EPYC).", "Our DFT code, r²SCAN single point with band energies (20 atoms, 75 k-points, bands at 4 k-points): 14 s on 16 vCPUs (AMD EPYC).", "Our DFT code, r²SCAN DFPT Γ-point phonons, permittivity and Born charges with their ground state (20 atoms, 32 k-points, further k-points of its own for the field's response): 1.8 min on 16 vCPUs (AMD EPYC).", "Our DFT code, r²SCAN DFPT Γ-point phonons with their ground state (20 atoms, 140 k-points): 4.0 min on 16 vCPUs (AMD EPYC).", "pydefect, finite-size charge corrections, 10 runs: 2 to 3 s each on 4 vCPUs, summing to 23 s.", "Its runs, timed or not, include those on the perfect crystal, and the semilocal search for the defect's structures."]}}